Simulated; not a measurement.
{"formula": "CaTaO2N", "space_group": "Pmc2_1", "property": "relaxed structure and ground state", "method": {"name": "rVV10", "program": "VASP 6.6.1", "in_general": "The crystal is relaxed with density functional theory in VASP, a plane-wave PAW code, using rVV10, a nonlocal van der Waals functional, with spin. DFT starts from a learned potential's guess (PET-MAD or PET-OMat) where that lies near the starting structure, and from the starting structure too where the guess goes far. A few collinear magnetic orders are tried wherever a moment survives, and the relaxation keeps the starting symmetry unless such an order lowers it. All this is at 0 K, for perfectly ordered crystals, without zero-point energy, spin–orbit coupling or a Hubbard U. VASP gives the energies, forces and stresses, and our own optimiser moves the atoms and the cell, with the stress corrected for the finite cutoff.", "caveats": ["The real crystal has O and N mixed. This is an ordered model of it."]}, "values": {"volume_Å3_per_atom": 12.62, "density_g_per_cm3": 7.03, "formation_energy_eV_per_atom": -2.597, "band_gap_eV": 1.71, "least_direct_gap_eV": 1.75, "magnetic_order": "none"}, "structure": {"cell": {"a": 7.872, "b": 5.6, "c": 5.726}, "sites": [["Ca", "2a", 0, 0.2332, 0], ["Ca", "2b", 0.5, 0.2567, 0.0878], ["Ta", "4c", 0.2543, 0.2652, 0.55], ["O", "2a", 0, 0.3358, 0.5553], ["O", "2b", 0.5, 0.1492, 0.5049], ["O", "4c", 0.2005, 0.0399, 0.2381], ["N", "4c", 0.2979, 0.4622, 0.8221]], "relaxed_in": "rVV10", "starting_structure": "a calculated one from the Materials Project", "before_relaxation": {"space_group": "Pmc2_1", "cell": {"a": 7.858, "b": 5.597, "c": 5.715}, "sites": [["Ca", "2a", 0, 0.2321, 0], ["Ca", "2b", 0.5, 0.2577, 0.0868], ["Ta", "4c", 0.2541, 0.2654, 0.5494], ["O", "2a", 0, 0.332, 0.5555], ["O", "2b", 0.5, 0.1533, 0.5084], ["O", "4c", 0.202, 0.0376, 0.2414], ["N", "4c", 0.296, 0.4643, 0.8212]]}}, "notes_on_the_results": {"notes": ["Relaxed CaTaO₂N: space group Pmc2_1, 20 atoms in the primitive cell, 12.62 Å³ per atom, 7.03 g/cm³", "Neighbours: Ca1 has 6 O at 2.35 to 2.66 Å and 2 N at 2.86 Å [2 more O at 3.20 to 3.23 Å]. Ca2 has 4 O (1 at 2.32, 1 at 2.46 and 2 at 2.79 Å) and 4 N (2 at 2.48 and 2 at 2.61 Å). Ta has 2 N at 1.94 and 2.04 Å and 4 O (1 at 2.04, 2 at 2.06 and 1 at 2.23 Å) [TaN₂O₄ octahedron, angles 84 to 97°]. O1 and O2 have 2 Ta at 2.04 to 2.06 Å (140 to 158° apart) and 2 Ca at 2.32 to 2.61 Å. O3 has 2 Ta at 2.06 and 2.23 Å and 3 Ca (1 at 2.35, 1 at 2.66 and 1 at 2.79 Å). N has 2 Ta at 1.94 and 2.04 Å (156° apart) and 3 Ca (1 at 2.48, 1 at 2.61 and 1 at 2.86 Å). The shortest Ca–Ta distance is 3.27 Å, Ta–Ta 3.87 Å and Ca–Ca 3.88 Å.", "Formation energy: −2.597 eV per atom, from fcc Ca (space group Fm-3m), bcc Ta (space group Im-3m), O₂ molecules and N₂ molecules.", "Magnetism: no moments survive from a start with parallel spins.", "Band gap (rVV10): 1.71 eV, indirect, from the zone-boundary point k = (0.5, 0, 0) to Γ. The least direct gap is 1.75 eV, at Γ. Here k is in the reciprocal axes of the conventional cell."]}, "run_times": {"this_calculation": ["The learned potential PET-MAD, first guess at the structure, which DFT may not use (20 atoms): 10 s on 4 vCPUs (AMD EPYC).", "VASP, rVV10 single point, 2 runs (20 atoms): 1.8 min (24 k-points, spin-polarised, light settings) and 2.5 min (90 k-points) on 32 vCPUs (AMD EPYC).", "The learned potential PET-OMat, finite-difference Hessian to precondition DFT's relaxation (20 atoms): 10 s on 4 vCPUs (AMD EPYC).", "VASP, rVV10 relaxation (20 atoms, 24 k-points, 6 steps): 6.8 min on 32 vCPUs (AMD EPYC).", "VASP, rVV10 single point with band energies (20 atoms, 36 k-points, bands at 111 k-points): 4.9 min on 32 vCPUs (AMD EPYC).", "Together these used 8.6 vCPU-hours."]}}